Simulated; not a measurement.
{"formula": "YMn2Si2", "space_group": "I4/mmm", "property": "magnetocrystalline anisotropy and orbital moments", "method": {"name": "r²SCAN with spin–orbit coupling, in the projected form, by second variation, summed by tetrahedra", "program": "dft", "known_error": "On 20 ferromagnetic metals in our tests, given their measured structures and orders, it had the measured easy direction for 16 and the anisotropy constant within a factor of two for 10, but another order can reverse its sign. r²SCAN has no unique form for spins that can tilt. On 60 random magnets with small cells, in the DFT code but with smearing, older PAW data and coarser k-meshes, the spin–orbit part in its multicollinear form, which we trust less, differed from the projected form's by a median of 21%, and had the other sign for 6. In the projected form, second variation came within 10% of self-consistent runs for 56 of the 58 of those that had both."}, "notes": ["The anisotropy is for 0 K, and includes the dipolar energy. We haven't tested the orbital moments against measurements.", "The remaining notes are on the crystal's structure and ground state.", "r²SCAN can give a metal moments that are too large, or that the real one lacks, and can choose the wrong order."], "structure": {"cell": {"a": 3.882, "c": 10.485}, "sites": [["Y", "2a", 0, 0, 0], ["Mn", "4d", 0, 0.5, 0.25], ["Si", "4e", 0, 0, 0.3821]], "relaxed_in": "r²SCAN", "starting_structure": "a calculated one from the Materials Project"}, "values": {"anisotropy_constant_MJ_per_m3": 1.51, "anisotropy_energy_meV_per_magnetic_atom": 0.37, "easy_axis": "c", "direction_is_clear_of_the_k_point_error": true, "orbital_moments_μB": {"spins along c": {"Mn": 0.02}, "spins along a": {"Mn": 0.021}}}, "ground_state": {"method": "r²SCAN", "program": "dft", "energy_above_hull_meV_per_atom": 0, "magnetic_order": "antiferromagnetic"}, "notes_on_the_results": {"notes": ["In the calculated order, spins are parallel out to 3.88 Å, and opposed in all of the Mn–Mn pairs at 5.24 Å and in none at 5.49 Å. The real crystal's pattern can be another.", "Spin–orbit coupling is added to the collinear state by second variation. In r²SCAN the spin moments within atomic spheres are Mn ±2.38, Si ±0.10 μB.", "The easy axis is c. Spins at right angles to it, along a, cost 0.374 meV per magnetic atom more, so K = 1.51 MJ/m³, to within about 0.01 from the k-points and how they are summed.", "In meV per magnetic atom, the energy along a less that along c is made of +0.47 from spin–orbit coupling in second variation with smearing, +0.00 from removing the smearing and −0.10 from the dipolar fields between the atoms (without a sample's shape). Half the change in each element's spin–orbit energy is Y +0.05, Mn +0.42, Si +0.00. That splits what two elements cause together equally between them, and would add up to the first part if second order were exact.", "Orbital moments are means over a site's atoms, projected on orthogonalised (Löwdin) atomic orbitals, in second variation, and positive where parallel to the atom's spin.", "The dipolar part is summed over the spin density of the run without spin–orbit coupling. It leaves out each atom's field on itself, taking an atom to be all the points that lie nearest to it.", "In its projected form, r²SCAN sees the spin density only along the direction that is being tested, so a tilt of the spins away from that direction has no exchange field.", "The finest k-mesh has 2,304 points. The directions' energies are summed on it by tetrahedra, which have no smearing but converge more slowly with the k-mesh. The density, the spin and orbital moments and the elements' shares have a Gaussian smearing of 0.1 eV. The PAW data and the cutoff, of 528 eV, are the defaults of the DFT code."]}, "run_times": {"this_property": ["r²SCAN single point (10 atoms, 288 k-points, spin-polarised): 13 s on 4 vCPUs (Intel Xeon).", "NumPy and SciPy, dipolar sum over the spin density: 4 s on 4 vCPUs (Intel Xeon).", "r²SCAN single point with force-theorem magnetic anisotropy, continued from the converged state (10 atoms, 288 k-points, 2,304-point k-mesh for the non-self-consistent bands, spin-polarised): 1.9 min on 4 vCPUs (Intel Xeon).", "Together these used 8.7 vCPU-minutes."]}}